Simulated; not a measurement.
{"formula": "FeIr4Al5", "space_group": "P4/mmm", "property": "plasma frequency and Fermi velocity", "method": {"name": "r²SCAN", "program": "The DFT code and BoltzTraP2 26.3.1", "known_error": "In our tests on 28 metals, its plasma frequencies missed the measured ones by 13% in the median and were mostly too high, most of all in the magnets Fe and FeSn, at 1.7 and 2.6 times the measured."}, "notes": ["BoltzTraP2 interpolated the bands from 156 irreducible k-points. The sums over the Fermi surface are at 300 K, without spin–orbit coupling. The plasma frequency is Drude's, unscreened. All electrons are taken to have one mean free path λ, which isn't calculated. Correlations that make electrons heavier are left out.", "The remaining notes are on the crystal's structure and ground state.", "r²SCAN puts the magnetic metals Cr, Fe and Co too low in energy beside many of their compounds, so one that has been made can seem unstable, most of all where that element is among its competing phases."], "structure": {"cell": {"a": 2.96, "c": 14.834}, "sites": [["Fe", "1a", 0, 0, 0], ["Ir", "2g", 0, 0, 0.195], ["Ir", "2g", 0, 0, 0.3985], ["Al", "1d", 0.5, 0.5, 0.5], ["Al", "2h", 0.5, 0.5, 0.0886], ["Al", "2h", 0.5, 0.5, 0.2944]], "relaxed_in": "r²SCAN", "starting_structure": "a calculated one from the Alexandria database"}, "values": {"plasma_frequency_eV": 4.5, "rms_fermi_velocity_1e5_m_per_s": 8.3, "resistivity_times_mean_free_path_1e-16_ohm_m2": 21.4, "lowest_plasma_frequency_eV": 3.49, "highest_plasma_frequency_eV": 4.93, "resistivity_times_mean_free_path_along_best_axis_1e-16_ohm_m2": 17.9, "resistivity_times_mean_free_path_along_worst_axis_1e-16_ohm_m2": 35.1}, "ground_state": {"method": "r²SCAN", "program": "dft", "energy_above_hull_meV_per_atom": 21, "magnetic_order": "none"}, "notes_on_the_results": {"notes": ["The plasma frequency is 4.93 eV in the ab plane and 3.49 along c, with a root mean square of 4.50. On their own k-mesh, these sums have 0.15 states per eV and atom at the Fermi level.", "The resistivity times λ is 17.9 × 10⁻¹⁶ Ω m² in the ab plane and 35.1 along c, with a harmonic mean of 21.4."]}, "run_times": {"this_property": ["r²SCAN single point with band energies (10 atoms, 507 k-points, bands at 77 k-points): 19 s on 4 vCPUs (AMD EPYC).", "r²SCAN single point with band energies, 2 runs (10 atoms, 507 k-points): 9 s (bands at 156 k-points) and 12 s (bands at 320 k-points) on 16 vCPUs (AMD EPYC).", "BoltzTraP2, band interpolation and Boltzmann transport, 2 runs (10 atoms, 10 bands): 25 s (77 irreducible k-points) and 26 s (156 irreducible k-points) on 4 vCPUs (AMD EPYC).", "Together these used 10 vCPU-minutes."]}}